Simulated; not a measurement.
{"formula": "SrCu2Al3", "space_group": "Cmcm", "property": "Bader charges", "method": {"name": "r²SCAN, with Bader's analysis of the density", "program": "our DFT code", "known_error": "In our tests on over 100 crystals, our DFT code's and VASP's mean charges of an element differed by 0.01 e in the median, and by about 0.3 e at most, in perchlorates, where our DFT code's match a calculation with all the electrons."}, "notes": ["Sites are numbered by element in the order of the structure's list, and are given only where an element's atoms differ by 0.05 e or more.", "A Bader charge is not an oxidation state: in a salt it's usually smaller, and in an alloy it also counts how the atoms share the space.", "Our own script averages the atoms' charges, and gives any maximum of the density on a bond between two like atoms of a non-metal or metalloid to those atoms.", "Electrons between the atoms, as in an electride, count as an atom's unless the density has a maximum there."], "values": {"mean_charges_e": {"Sr": 1.28, "Cu": -1.52, "Al": 0.58}, "charges_of_unlike_sites_e": {"Al1": 0.5, "Al2": 0.63}, "mean_basin_volumes_Å3": {"Sr": 19.9, "Cu": 21.4, "Al": 15.7}}, "structure": {"cell": {"a": 10.52, "b": 8.108, "c": 5.146}, "sites": [["Sr", "4c", 0, 0.1599, 0.25], ["Cu", "8e", 0.2983, 0, 0], ["Al", "4c", 0, 0.5696, 0.25], ["Al", "8g", 0.1978, 0.7732, 0.25]], "relaxed_in": "r²SCAN", "starting_structure": "a calculated one from the Open Quantum Materials Database"}, "ground_state": {"method": "r²SCAN", "program": "our DFT code", "energy_above_hull_meV_per_atom": 0, "magnetic_order": "none"}, "run_times": {"this_property": ["Our DFT code, r²SCAN single point with Bader charges (12 atoms, 448 k-points): 13 s on 16 vCPUs (AMD EPYC)."]}}